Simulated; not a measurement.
{"formula": "PbTe", "space_group": "Fm-3m", "property": "point defect", "of": {"defect": "La on Pb's site"}, "method": {"name": "HSE06 supercell at one k-point, with the atoms relaxed from where r²SCAN+rVV10 left them after a search in PBEsol, and corrected for its size, with r²SCAN+rVV10's changes of energy in a larger supercell of 128 atoms", "program": "VASP 6.6.1, with our DFT code for the band gap and the permittivities, and pydefect 0.10.1 for the correction", "known_error": "Twenty donors' levels were 0.13 eV from measured ones on average, but the eight deeper than 0.1 eV were 0.3 off and the worst 1.2; those tests had no larger supercell and no relaxation in the hybrid."}, "notes": ["Charges from +1 to −1 were calculated, in a supercell of 54 atoms whose images lie 13.8 Å apart. There, at one mean-value k-point, away from Γ, VASP relaxed seven defect structures with PBEsol, and then, with r²SCAN+rVV10, the best at each charge that the defect held. A relaxation stops, often at its first step in the second functional, once it is predicted to gain under 4 meV more in the first or 8 meV in the second, and that gain is counted. One that runs out of steps may have up to 50 meV left. The size correction (after Kumagai and Oba) uses a static permittivity of over 200.", "Only the nearest neighbours are listed, so longer bonds may be left out.", "A shallow level's depth isn't the hybrid's own, since the model takes its mass and permittivity from the study in r²SCAN.", "The remaining notes are on the crystal's structure and ground state.", "The ground state's two gaps alone don't show whether spin–orbit coupling has inverted the bands.", "Without spin–orbit coupling, the gap in r²SCAN+rVV10 of a compound of Pb, Bi or Po can be far wider than the real one, as it is in PbTe and Bi₂Te₃.", "With spin–orbit coupling a gap in r²SCAN+rVV10 is usually too narrow, unless the bands are inverted, so it needn't be nearer the real one than the gap without."], "caution": "Some of these results are doubtful; see the notes after them.", "structure": {"cell": {"a": 6.492}, "sites": [["Pb", "4a", 0, 0, 0], ["Te", "4b", 0.5, 0.5, 0.5]], "relaxed_in": "r²SCAN+rVV10", "starting_structure": "a measured one from the Crystallography Open Database"}, "values": {"host_band_gap_eV": 1.15, "stable_charges": [1, 0], "further_charges_may_be_stable": true, "transition_levels": [{"charges": "+1/0", "above_valence_band_eV": 1.15, "below_conduction_band_eV": 0.0, "kind": "shallow donor"}]}, "ground_state": {"method": "r²SCAN+rVV10", "program": "our DFT code", "energy_above_hull_meV_per_atom": 0, "magnetic_order": "none"}, "notes_on_the_results": {"notes": ["VASP then relaxed the perfect cell and two of the defect's structures in HSE06, on the same lattice but without dispersion forces. The perfect cell's atoms hardly moved. The valence-band top is the perfect cell's highest level, moved by r²SCAN's step from its k-point to the true top, and the gap of 1.1 eV is HSE06's by our DFT code. These values leave out spin–orbit coupling, which narrows the ground state's gap by 0.93 eV.", "With r²SCAN+rVV10, VASP also relaxed the states that are stable or nearly so in a larger supercell, of 128 atoms whose images lie 18.4 Å apart, and corrected them likewise. That changed their energies by +0.11 eV at +1. HSE06 wasn't run in that cell, and its energies at those charges are given the same changes.", "As the Fermi level rises through the gap, the defect's charge goes from +1 to 0. (+1/0) is shallow: no deeper state of its electron was found, and a hydrogen-like model with a calculated band mass of 0.19 free-electron masses binds it by under 0.01 eV. No negative state was found to be stable in the gap.", "Counting from the valence-band top, the study from r²SCAN+rVV10's energies, in the same gap, has (+1/0) shallow, under 0.01 eV from the conduction-band bottom by a hydrogen-like model.", "At a charge of +1, it has 6 Te at 3.22 Å, where Pb had 6 Te at 3.25 Å.", "In HSE06 some of the charge is in a band at a charge of 0, so that state is left out.", "The defect's own relaxation in HSE06 gained 0.00 eV at +1.", "Where La has a partly filled d or f shell, its levels are less sure, since its starting structures and spins are r²SCAN's, and a hybrid too can misplace such a shell. At a charge of −1 the extra electrons spread widely from each of the search's usual starting structures that settled in PBEsol, whose conduction band lies too low. So three distorted starting structures were relaxed again at a k-point where that band lies 0.48 eV higher. None gave a settled structure with those electrons localised in the gap. A DX centre isn't ruled out.", "These further numbers aren't settled. A state at a charge of 0 isn't counted, since some of the charge is in a band. If it is counted, then by HSE06's own states, at +1 and 0, (+1/0) lies 0.08 eV inside the conduction band. The energy of so spread an electron depends on the cell. At its one k-point, the perfect crystal's lowest empty level lies 0.28 eV above the conduction-band bottom, and the electron gains up to 0.07 eV by exchange with itself."]}, "run_times": {"this_property": ["Our DFT code, r²SCAN single point, 2 runs (2 atoms): 3 s (8×8×8 k-mesh) and 6 s (5×5×5 k-mesh) on 4 vCPUs (Intel Xeon).", "Our DFT code, r²SCAN single point with band energies, 3 runs (2 atoms): from 3 s (5×5×5 k-mesh, bands at 47 k-points) to 5 s (5×5×5 k-mesh, bands at 13 k-points) on 4 vCPUs, summing to 12 s.", "Our DFT code, HSE06 single point with band energies (2 atoms, 6×6×6 k-mesh, bands at 1 k-point): 8 s on 16 vCPUs (AMD EPYC).", "Our DFT code, r²SCAN DFPT Γ-point phonons, permittivity and Born charges with their ground state (2 atoms, 7×7×7 k-mesh, 11×11×11 k-mesh for the density and further k-points of its own for the field's response): 38 s on 4 vCPUs (AMD EPYC).", "Our DFT code, r²SCAN DFPT Γ-point phonons with their ground state (2 atoms, 11×11×11 k-mesh): 12 s on 4 vCPUs (AMD EPYC).", "pydefect, finite-size charge corrections, 8 runs: 2 s each on 4 vCPUs, summing to 16 s.", "Its runs, timed or not, include those on the perfect crystal, and the semilocal search for the defect's structures."]}}